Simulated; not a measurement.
{"formula": "TaNbZn4", "space_group": "F-43m", "property": "optical response and colour of a metal", "method": {"name": "r²SCAN", "program": "dft", "known_error": "In our tests on 21 metals, its reflectance near 633 nm missed the measured one by 4 percentage points in the median, but by 19 to 28 in copper, TiN and AuAl₂, and in an earlier test by 38 in VN."}, "notes": ["The spectrum is that of independent particles, without local fields or spin–orbit coupling. The free electrons' damping isn't calculated, but taken as 0.1 eV. The transitions between bands are smeared by 0.1 eV, and their lifetimes, which would smooth peaks and dips, are left out.", "A reflectance is a flat surface's at normal incidence, and the colour is that of its mirror reflection in daylight. They and ε are means over polarisations. The film is free-standing and has that mean ε, and the sunlight is AM1.5G. The sphere is far smaller than the wavelength, and a value for a range is a mean over photon energy.", "The lowest plasmon is taken as the first energy at which ε₁ rises through zero with an ε₂ under 2, or under 5 if that zero is sharp. The strongest peak of energy loss can lie far higher. Over 8 eV ε₁ often grazes zero, so the plasmon can be many eV wide, and another zero could have counted. Its energy hasn't been tested against measurement."], "values": {"unscreened_plasma_energy_of_free_electrons_eV": 3.97, "lowest_plasmon_eV": 15.99, "interband_onset_eV": null, "reflectance_percent": {"450 nm": 46, "550 nm": 50, "633 nm": 52, "650 nm": 52}, "permittivity_at_633_nm": {"ε1": 1.4, "ε2": 19}, "interband_ε2": {"0.5 eV": 38, "0.75 eV": 36, "1 eV": 40, "1.25 eV": 47, "1.5 eV": 22, "2 eV": 19, "3 eV": 16, "5 eV": 7.4}, "colour_CIELAB": {"L*": 76, "a*": 1, "b*": 4, "C*": 4}, "sunlight_absorbed_by_an_opaque_piece_percent": 43, "daylight_through_a_10_nm_film_percent": 25, "absorption_of_a_small_sphere_in_water_um2_per_um3": {"400 to 700 nm": 14, "700 to 1350 nm": 5.0}, "mean_interband_ε2_from_800_to_2500_nm": 38}, "structure": {"cell": {"a": 7.053}, "sites": [["Ta", "4a", 0, 0, 0], ["Nb", "4c", 0.25, 0.25, 0.25], ["Zn", "16e", 0.625, 0.625, 0.625]], "relaxed_in": "r²SCAN", "starting_structure": "a calculated one from the Alexandria database"}, "ground_state": {"method": "r²SCAN", "program": "dft", "energy_above_hull_meV_per_atom": 2, "magnetic_order": "none"}, "notes_on_the_results": {"notes": ["The mean ε₁ first rises through zero at 0.66 eV, but with an ε₂ of 42 that is too damped to count as a plasmon. The lowest zero that is sharp, or has little loss, is the plasmon at 15.99 eV.", "Up to 8 eV, the mean ε₂ of the transitions between bands has local peaks of 52 at 1.2 eV and 16 at 6.6 eV. It is already over 1 at 0.3 eV, the lowest energy that is looked at, so no onset is given. A clear window, in which it stays under 1 just above the plasmon, is looked for only where the plasmon lies under 5 eV.", "Between 0.5 and 5 eV, a small sphere of it in water absorbs with its most prominent peak at 4.88 eV, where its cross-section for each volume is 54 μm² per μm³ and ε is 0.37 + 7.8i. The sphere's plasmon needs ε₁ near −3.5 and a small ε₂."]}, "run_times": {"this_property": ["r²SCAN single point with independent-particle optics (6 atoms, 9×9×9 k-mesh, 76 bands, k·p interpolation between the k-points): 34 s on 4 vCPUs (AMD EPYC)."]}}